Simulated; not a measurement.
{"formula": "Hf2ZrBi", "space_group": "P2_1/m", "property": "orbital make-up of the electronic states", "method": {"name": "r²SCAN, with Löwdin's projections of the states", "program": "our DFT code", "known_error": "In our tests on 61 crystals, our DFT code and VASP agreed within 0.05 eV on a centre and 1 point on a share nine times in ten, but another choice of orbitals often changes a share by 10 to 60% of itself, and typically moves a centre by 0.1 eV, or by 0.3 for an early metal's d and 0.7 for a metal's p."}, "notes": ["Our DFT code projects the states on free atoms' orbitals, made orthogonal by Löwdin's method, and our own script averages over energy, so counts and shares are approximate.", "A shell's centre is the mean energy of the middle 80% of its filled states, over all its element's atoms, and its marks are the means around their 10% and 90% points. Its count includes its share of the bonds, so a formally empty shell has one too.", "Energies are from the Fermi level, and states are counted down to −17 eV. A shell may have gaps between its marks, so its centre is a mean and needn't be a level. Weight in a distant band can pull a mark far out, and the centre too.", "Densities of states are of both spins, and are converged to about 5%, except beside narrow peaks and in dips. Those at the Fermi level are averaged over about 0.1 eV, so beside a steep edge they take in its tail.", "The rest of the states lies in shells that aren't named, such as most elements' outer s, or in no orbital, as between the atoms. Most metals' empty p shells aren't projected on, so their neighbours' counts and shares take in part of that weight.", "These states are calculated without spin–orbit coupling, which would split Bi 6p and Hf 5d."], "values": {"filled_shells": {"Hf 5d": {"electrons_per_atom": 3.1, "centre_eV": -1.79, "lower_mark_eV": -4.0, "upper_mark_eV": -0.5}, "Zr 4d": {"electrons_per_atom": 3.1, "centre_eV": -1.87, "lower_mark_eV": -5.4, "upper_mark_eV": -0.3}, "Bi 6s": {"electrons_per_atom": 1.6, "centre_eV": -11.97, "lower_mark_eV": -12.4, "upper_mark_eV": -10.3}, "Bi 6p": {"electrons_per_atom": 3.7, "centre_eV": -3.69, "lower_mark_eV": -5.3, "upper_mark_eV": -1.9}}, "states_at_the_fermi_level_per_eV_per_atom": 0.81, "mean_states_per_eV_per_atom_in_ranges_from_the_fermi_level": {"−1.5 to 0 eV": 0.84, "−0.3 to 0 eV": 0.64, "0 to 0.3 eV": 0.75, "0 to 1.5 eV": 0.86}, "shares_at_the_fermi_level_percent": {"Hf 5d": 52, "Zr 4d": 38, "Bi 6p": 4, "the rest": 6}, "states_at_the_fermi_level_per_eV_per_atom_of_its_element": {"Hf 5d": 0.84, "Zr 4d": 1.22, "Bi 6s": 0.014, "Bi 6p": 0.12}}, "structure": {"cell": {"a": 4.312, "b": 4.204, "c": 10.492, "beta": 98.91}, "sites": [["Hf", "2e", 0.0407, 0.25, 0.1083], ["Hf", "2e", 0.458, 0.25, 0.8933], ["Zr", "2e", 0.8611, 0.25, 0.612], ["Bi", "2e", 0.624, 0.25, 0.3293]], "relaxed_in": "r²SCAN", "starting_structure": "a calculated one from the Alexandria database"}, "ground_state": {"method": "r²SCAN", "program": "our DFT code", "energy_above_hull_meV_per_atom": 0, "magnetic_order": "none"}, "notes_on_the_results": {"notes": ["Within 1.5 eV of the Fermi level the density of states, per eV and atom and averaged over about 0.1 eV, is highest (1.31) at −0.90 eV. It stays above half of that from −1.48 to −0.58 eV. Within 1.5 eV of the Fermi level it is lowest (0.45) at −0.45 eV."]}, "run_times": {"this_property": ["Our DFT code, r²SCAN single point with density of states (8 atoms, 288 k-points, 1,792-point k-mesh for the density of states): 42 s on 16 vCPUs (AMD EPYC)."]}}